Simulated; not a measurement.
{"series": "XPS lines: Cl on the dangling bonds in a stack of nitrided SiO₂ on Si(001)", "what_changes": "the site. The atom with the hole differs too, as each member says", "about": "These values are gathered from the members' own records, and the series may have further members that aren't given here. A pair of members is compared in the methods that have both. The methods disagree on it if two put it in opposite orders, each by more than any stated margin, and it's otherwise too close to tell if one is within that margin. Signs are counted likewise. A percentage is null where the mean size is within the margin. Agreement between methods doesn't show that they're right.", "quantities": [{"quantity": "the added atom's Cl 2p₃/₂ binding energy from the valence edge of Si, in eV, with the defect in charge 0", "methods_and_checks": ["XPS binding energies by ΔSCF in VASP 6.6.1, with plane waves to 420 eV and PAW potentials, in the screened hybrid HSE06, the meta-GGA r²SCAN and the GGA PBEsol, each self-consistent. A binding energy is the total energy with one core electron taken from one atom, less the ground state's, with the atoms held. The valence electrons relax about the hole. The hole is spherical and has no spin, and the other core electrons are frozen, so there are no multiplets, spin–orbit splittings, satellites or widths. The structures were relaxed beforehand in our DFT code's HSE06. The runs have the one k-point (¼, ¼, ¼). The electron leaves the cell, and the hole's periodic images are removed by this study's own solution of Komsa and Pasquarello's model, with the layers' calculated optical permittivities. That leaves a lone hole at its nearest interface, with the thick layer on each side going on for ever, and with any layer of under 8.5 Å between them as it is. No layer has free carriers. The defect has the lowest form that a search found near its site, from starts that were built by rule or proposed by learned potentials. It's named as it was built, and its bonds show what it became. Only a few of the added and near atoms have a hole. Most near ones were picked for a bond to an added atom or for the largest change of their potential in our DFT code, so they aren't typical. Each charge has the spin that a search for lower electronic states found in our DFT code, and keeps it with the hole. Of the charges that stayed at the defect, those given are up to three that HSE06 has lowest as the Fermi level crosses the gap of Si, with the one at its top, and the neutral one of a bare O vacancy. None under −4 was tried, and those over +4 only for some impurities and added protons. The defect's own images are removed by that model too, with static permittivities, and its cell is lined up with the clean stack at the far atoms. Each binding energy is calculated as a difference from the same line in a gas, and put on an absolute scale by the measured Cl 2p₃/₂ at 207.22 eV in HCl (as given in Jolly, Lawrence Berkeley Laboratory report LBL-2565, 1974, on an old scale that is probably about 0.2 eV low). A shift uses no measured value. The valence edge of Si is its bulk's, at the layer's middle in the clean stack, in each functional's own bands, and a crystal's includes spin–orbit coupling. Its distance from this cell's last filled level is our DFT code's, with r²SCAN's for PBEsol. A measurement from the Fermi level is higher by that level's height over the edge. Against measurements, this study's HSE06 values (r²SCAN's at metals) were off on average by 0.32 eV (28.4%) in 55 shifts of atoms at interfaces or defects (with the right sign in 50 of the 51 of 0.3 eV or more), 0.33 eV (12.1%) in 16 shifts between layers (with the right sign in 16 of the 16 of 0.3 eV or more) and 0.42 eV (42% of a typical shift of 1 eV) in 38 lines counted from another element's or from a metal's Fermi level. Our marks are 25% with nine right signs in ten for each of the first two groups, and 0.5 eV for the third. By those, the first misses. Without GeO₂'s values, whose miss led us to change Ge's PAW file, the first group was 0.29 eV (26.6%) off, and the first misses. 49 more measured values have no calculated one. A measured peak's assignment to a bonding is itself often inferred, and some were measured on another shell, as Ga's and Ge's 3d. As a test of the frozen core, HSE06's shifts between gas molecules were set against all-electron ΔSCF in PySCF: Cl 2p was, on average over 2 shifts, 0.04 eV (4%) too large. Each value is one atom's, in one small model, and atoms of one bonding differ by a few tenths of an eV in a glass. The core is frozen but for the hole."], "members": [{"member": "a dangling bond on Si, backed by three O, with Cl (built at H148), 5.7 Å into the amorphous SiO₂ from interface 2: Cl263, added, with bonds to one Si", "HSE06": 199.46, "r²SCAN": 199.75, "PBEsol": 199.85}, {"member": "a dangling bond on Si, backed by three Si, with Cl (built at H133), 0.4 Å into the Si from interface 1: Cl263, added, with bonds to one Si", "HSE06": 198.35, "r²SCAN": 198.64, "PBEsol": 198.76}], "agreement": {"margin": 0.1, "all methods": {"on_each_member's_sign": {"agree": 2, "disagree": 0}, "on_each_pair's_order": {"agree": 1, "disagree": 0}}, "r²SCAN against HSE06": {"on_each_member's_sign": {"agree": 2, "disagree": 0}, "on_each_pair's_order": {"agree": 1, "disagree": 0}, "mean_difference": 0.29, "mean_absolute_difference_as_percent_of_the_mean_size": 0.1, "mean_absolute_difference_in_changes_between_members_as_percent_of_their_mean_size": 0.0}, "PBEsol against HSE06": {"on_each_member's_sign": {"agree": 2, "disagree": 0}, "on_each_pair's_order": {"agree": 1, "disagree": 0}, "mean_difference": 0.4, "mean_absolute_difference_as_percent_of_the_mean_size": 0.2, "mean_absolute_difference_in_changes_between_members_as_percent_of_their_mean_size": 1.8}}}, {"quantity": "the change that the defect makes in an atom's O 1s binding energy, in eV, with the defect in charge 0", "methods_and_checks": ["XPS binding energies by ΔSCF in VASP 6.6.1, with plane waves to 420 eV and PAW potentials, in the screened hybrid HSE06, the meta-GGA r²SCAN and the GGA PBEsol, each self-consistent. A binding energy is the total energy with one core electron taken from one atom, less the ground state's, with the atoms held. The valence electrons relax about the hole. The hole is spherical and has no spin, and the other core electrons are frozen, so there are no multiplets, spin–orbit splittings, satellites or widths. The structures were relaxed beforehand in our DFT code's HSE06. The runs have the one k-point (¼, ¼, ¼). The electron leaves the cell, and the hole's periodic images are removed by this study's own solution of Komsa and Pasquarello's model, with the layers' calculated optical permittivities. That leaves a lone hole at its nearest interface, with the thick layer on each side going on for ever, and with any layer of under 8.5 Å between them as it is. No layer has free carriers. The defect has the lowest form that a search found near its site, from starts that were built by rule or proposed by learned potentials. It's named as it was built, and its bonds show what it became. Only a few of the added and near atoms have a hole. Most near ones were picked for a bond to an added atom or for the largest change of their potential in our DFT code, so they aren't typical. Each charge has the spin that a search for lower electronic states found in our DFT code, and keeps it with the hole. Of the charges that stayed at the defect, those given are up to three that HSE06 has lowest as the Fermi level crosses the gap of Si, with the one at its top, and the neutral one of a bare O vacancy. None under −4 was tried, and those over +4 only for some impurities and added protons. The defect's own images are removed by that model too, with static permittivities, and its cell is lined up with the clean stack at the far atoms. Each binding energy is calculated as a difference from the same line in a gas, and put on an absolute scale by the measured O 1s at 539.9 eV in H₂O (as given in Huang, J. Chem. Theory Comput., 20, 7990, 2024). A shift uses no measured value. The valence edge of Si is its bulk's, at the layer's middle in the clean stack, in each functional's own bands, and a crystal's includes spin–orbit coupling. Its distance from this cell's last filled level is our DFT code's, with r²SCAN's for PBEsol. A measurement from the Fermi level is higher by that level's height over the edge. Against measurements, this study's HSE06 values (r²SCAN's at metals) were off on average by 0.32 eV (28.4%) in 55 shifts of atoms at interfaces or defects (with the right sign in 50 of the 51 of 0.3 eV or more), 0.33 eV (12.1%) in 16 shifts between layers (with the right sign in 16 of the 16 of 0.3 eV or more) and 0.42 eV (42% of a typical shift of 1 eV) in 38 lines counted from another element's or from a metal's Fermi level. Our marks are 25% with nine right signs in ten for each of the first two groups, and 0.5 eV for the third. By those, the first misses. Without GeO₂'s values, whose miss led us to change Ge's PAW file, the first group was 0.29 eV (26.6%) off, and the first misses. 49 more measured values have no calculated one. A measured peak's assignment to a bonding is itself often inferred, and some were measured on another shell, as Ga's and Ge's 3d. Of the shifts in the first two groups, O's 12 were 0.50 eV (32.1%) off. As a test of the frozen core, HSE06's shifts between gas molecules were set against all-electron ΔSCF in PySCF: O 1s was, on average over 15 shifts, 0.02 eV (1%) off. Each value is one atom's, in one small model, and atoms of one bonding differ by a few tenths of an eV in a glass. The core is frozen but for the hole."], "members": [{"member": "a dangling bond on Si, backed by three O, with Cl (built at H148), 5.7 Å into the amorphous SiO₂ from interface 2: O196, 2.1 Å from the defect's centre, with bonds to two Si", "HSE06": 0.3, "r²SCAN": 0.3, "PBEsol": 0.28}, {"member": "a dangling bond on Si, backed by three Si, with Cl (built at H133), 0.4 Å into the Si from interface 1: O218, 3.5 Å from the defect's centre, with bonds to two Si", "HSE06": -0.14, "r²SCAN": -0.13, "PBEsol": -0.12}], "agreement": {"margin": 0.1, "all methods": {"on_each_member's_sign": {"agree": 2, "disagree": 0}, "on_each_pair's_order": {"agree": 1, "disagree": 0}}, "r²SCAN against HSE06": {"on_each_member's_sign": {"agree": 2, "disagree": 0}, "on_each_pair's_order": {"agree": 1, "disagree": 0}, "mean_difference": 0.005, "mean_absolute_difference_as_percent_of_the_mean_size": 2.3, "mean_absolute_difference_in_changes_between_members_as_percent_of_their_mean_size": 2.3}, "PBEsol against HSE06": {"on_each_member's_sign": {"agree": 2, "disagree": 0}, "on_each_pair's_order": {"agree": 1, "disagree": 0}, "mean_difference": 0.0, "mean_absolute_difference_as_percent_of_the_mean_size": 9.1, "mean_absolute_difference_in_changes_between_members_as_percent_of_their_mean_size": 9.1}}}, {"quantity": "the change that the defect makes in an atom's Si 2p binding energy, in eV, with the defect in charge 0", "methods_and_checks": ["XPS binding energies by ΔSCF in VASP 6.6.1, with plane waves to 420 eV and PAW potentials, in the screened hybrid HSE06, the meta-GGA r²SCAN and the GGA PBEsol, each self-consistent. A binding energy is the total energy with one core electron taken from one atom, less the ground state's, with the atoms held. The valence electrons relax about the hole. The hole is spherical and has no spin, and the other core electrons are frozen, so there are no multiplets, spin–orbit splittings, satellites or widths. The structures were relaxed beforehand in our DFT code's HSE06. The runs have the one k-point (¼, ¼, ¼). The electron leaves the cell, and the hole's periodic images are removed by this study's own solution of Komsa and Pasquarello's model, with the layers' calculated optical permittivities. That leaves a lone hole at its nearest interface, with the thick layer on each side going on for ever, and with any layer of under 8.5 Å between them as it is. No layer has free carriers. The defect has the lowest form that a search found near its site, from starts that were built by rule or proposed by learned potentials. It's named as it was built, and its bonds show what it became. Only a few of the added and near atoms have a hole. Most near ones were picked for a bond to an added atom or for the largest change of their potential in our DFT code, so they aren't typical. Each charge has the spin that a search for lower electronic states found in our DFT code, and keeps it with the hole. Of the charges that stayed at the defect, those given are up to three that HSE06 has lowest as the Fermi level crosses the gap of Si, with the one at its top, and the neutral one of a bare O vacancy. None under −4 was tried, and those over +4 only for some impurities and added protons. The defect's own images are removed by that model too, with static permittivities, and its cell is lined up with the clean stack at the far atoms. Each binding energy is calculated as a difference from the same line in a gas, and put on an absolute scale by the measured Si 2p at 107.3 eV in SiH₄ (as given in Ozaki, arXiv:1607.05544, 2016). A shift uses no measured value. The valence edge of Si is its bulk's, at the layer's middle in the clean stack, in each functional's own bands, and a crystal's includes spin–orbit coupling. Its distance from this cell's last filled level is our DFT code's, with r²SCAN's for PBEsol. A measurement from the Fermi level is higher by that level's height over the edge. Against measurements, this study's HSE06 values (r²SCAN's at metals) were off on average by 0.32 eV (28.4%) in 55 shifts of atoms at interfaces or defects (with the right sign in 50 of the 51 of 0.3 eV or more), 0.33 eV (12.1%) in 16 shifts between layers (with the right sign in 16 of the 16 of 0.3 eV or more) and 0.42 eV (42% of a typical shift of 1 eV) in 38 lines counted from another element's or from a metal's Fermi level. Our marks are 25% with nine right signs in ten for each of the first two groups, and 0.5 eV for the third. By those, the first misses. Without GeO₂'s values, whose miss led us to change Ge's PAW file, the first group was 0.29 eV (26.6%) off, and the first misses. 49 more measured values have no calculated one. A measured peak's assignment to a bonding is itself often inferred, and some were measured on another shell, as Ga's and Ge's 3d. Of the shifts in the first two groups, Si's 36 were 0.20 eV (10.8%) off. As a test of the frozen core, HSE06's shifts between gas molecules were set against all-electron ΔSCF in PySCF: Si 2p was, on average over 5 shifts, 0.26 eV (12%) too large. Each value is one atom's, in one small model, and atoms of one bonding differ by a few tenths of an eV in a glass. The core is frozen but for the hole."], "members": [{"member": "a dangling bond on Si, backed by three O, with Cl (built at H148), 5.7 Å into the amorphous SiO₂ from interface 2: Si147, bonded to the added Cl, with bonds to three O and one Cl", "HSE06": 0.77, "r²SCAN": 0.75, "PBEsol": 0.69}, {"member": "a dangling bond on Si, backed by three Si, with Cl (built at H133), 0.4 Å into the Si from interface 1: Si124, bonded to the added Cl, with bonds to three Si and one Cl", "HSE06": 0.75, "r²SCAN": 0.73, "PBEsol": 0.68}], "agreement": {"margin": 0.1, "all methods": {"on_each_member's_sign": {"agree": 2, "disagree": 0}, "on_each_pair's_order": {"agree": 0, "disagree": 0, "too_close_to_tell": 1}}, "r²SCAN against HSE06": {"on_each_member's_sign": {"agree": 2, "disagree": 0}, "on_each_pair's_order": {"agree": 0, "disagree": 0, "too_close_to_tell": 1}, "mean_difference": -0.02, "mean_absolute_difference_as_percent_of_the_mean_size": 2.6, "mean_absolute_difference_in_changes_between_members_as_percent_of_their_mean_size": null}, "PBEsol against HSE06": {"on_each_member's_sign": {"agree": 2, "disagree": 0}, "on_each_pair's_order": {"agree": 0, "disagree": 0, "too_close_to_tell": 1}, "mean_difference": -0.075, "mean_absolute_difference_as_percent_of_the_mean_size": 9.9, "mean_absolute_difference_in_changes_between_members_as_percent_of_their_mean_size": null}}}]}